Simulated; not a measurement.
{"material": "WB", "structure_type": "space group Cmcm", "space_group": "Cmcm (63)", "method": "Plane-wave PAW DFT, on a perfect, fully ordered crystal. r²SCAN, PBEsol and RPBE each relaxed it at 0 K within its space group, and searched its primitive cell for a lower electronic or magnetic state. Each keeps its own lattice. The main method is r²SCAN, whose lattice and moments any further method takes, with no such search. Spin–orbit coupling is left out unless it's named. The linearised Boltzmann equation was solved with harmonic phonons and their couplings from density-functional perturbation theory. It leaves out thermal expansion, anharmonicity, defects, and scattering by other electrons or by spins. A mean resistivity is that of the mean conductivity. A mean free path is the Fermi surface's ρλ over the resistivity, unless it's weighted by the current.", "lab_check": "This method missed its lab check. At room temperature the main method differed from the measured phonon-limited resistivities of 10 compounds by a factor of 1.6 on average (7 too low). Studies of one compound can differ by 70%. It differed from 16 less certain values, most of which include defects' resistance, by a factor of 1.9 on average (15 too low).", "conventional_cell_by_method": {"r²SCAN": {"a_A": 3.1614, "b_A": 8.4582, "c_A": 3.0951}, "PBEsol": {"a_A": 3.153, "b_A": 8.4454, "c_A": 3.0835}, "RPBE": {"a_A": 3.1928, "b_A": 8.5403, "c_A": 3.117}}, "primitive_cell_in_r²SCAN": {"vectors_A": [[1.5807, -4.2291, 0.0], [1.5807, 4.2291, 0.0], [0.0, 0.0, 3.0951]], "fractional_sites": [["W", 0.8554, 0.1446, 0.25], ["W", 0.1446, 0.8554, 0.75], ["B", 0.5613, 0.4387, 0.25], ["B", 0.4387, 0.5613, 0.75]]}, "by_method": {"r²SCAN": {"resistivity_uohm_cm": {"295 K": {"along a": 16.3, "along b": 12.1, "along c": 11.2, "mean": 12.9}, "373 K": {"along a": 21.6, "along b": 16.1, "along c": 14.7, "mean": 17.0}, "673 K": {"along a": 41.3, "along b": 31.0, "along c": 28.0, "mean": 32.5}}, "at_295_K": {"mean_free_path_nm": {"along a": 5.47, "along b": 6.29, "along c": 5.1}, "current_weighted_mean_free_path_nm": {"along a": 5.95, "along b": 6.97, "along c": 6.05}}, "on_the_0_K_Fermi_surface": {"electron_phonon_coupling": 0.675, "transport_coupling": {"along a": 0.714, "along b": 0.652, "along c": 0.754}, "log_mean_phonon_meV": 23.5, "squared_plasma_energy_eV2": {"along a": 44.2, "along b": 54.5, "along c": 67.7}}}, "PBEsol": {"resistivity_uohm_cm": {"295 K": {"along a": 15.9, "along b": 12.1, "along c": 11.5, "mean": 12.9}, "373 K": {"along a": 21.0, "along b": 16.1, "along c": 15.2, "mean": 17.1}, "673 K": {"along a": 40.0, "along b": 30.7, "along c": 28.6, "mean": 32.4}}, "at_295_K": {"mean_free_path_nm": {"along a": 5.26, "along b": 6.07, "along c": 4.94}, "current_weighted_mean_free_path_nm": {"along a": 5.72, "along b": 6.74, "along c": 5.86}}, "on_the_0_K_Fermi_surface": {"electron_phonon_coupling": 0.667, "transport_coupling": {"along a": 0.703, "along b": 0.645, "along c": 0.744}, "log_mean_phonon_meV": 23.1, "squared_plasma_energy_eV2": {"along a": 44.7, "along b": 54.2, "along c": 65.2}}}, "RPBE": {"resistivity_uohm_cm": {"295 K": {"along a": 18.2, "along b": 13.8, "along c": 12.9, "mean": 14.7}, "373 K": {"along a": 24.0, "along b": 18.3, "along c": 17.0, "mean": 19.3}, "673 K": {"along a": 45.4, "along b": 34.7, "along c": 31.9, "mean": 36.5}}, "at_295_K": {"mean_free_path_nm": {"along a": 4.76, "along b": 5.51, "along c": 4.49}, "current_weighted_mean_free_path_nm": {"along a": 5.19, "along b": 6.11, "along c": 5.31}}, "on_the_0_K_Fermi_surface": {"electron_phonon_coupling": 0.7, "transport_coupling": {"along a": 0.74, "along b": 0.678, "along c": 0.782}, "log_mean_phonon_meV": 21.9, "squared_plasma_energy_eV2": {"along a": 41.6, "along b": 50.6, "along c": 61.5}}}, "r²SCAN with spin–orbit coupling": {"resistivity_uohm_cm": {"295 K": {"along a": 18.6, "along b": 13.5, "along c": 12.3, "mean": 14.3}, "373 K": {"along a": 24.7, "along b": 18.0, "along c": 16.2, "mean": 19.0}, "673 K": {"along a": 46.8, "along b": 34.2, "along c": 30.6, "mean": 36.0}}, "at_295_K": {"mean_free_path_nm": {"along a": 5.0, "along b": 5.8, "along c": 4.68}, "current_weighted_mean_free_path_nm": {"along a": 5.55, "along b": 6.52, "along c": 5.51}}, "on_the_0_K_Fermi_surface": {"electron_phonon_coupling": 0.701, "transport_coupling": {"along a": 0.745, "along b": 0.68, "along c": 0.788}, "log_mean_phonon_meV": 23.4, "squared_plasma_energy_eV2": {"along a": 40.3, "along b": 51.1, "along c": 64.7}}}}, "mean_resistivity_at_295_K": {"range_across_methods_as_percent_of_their_mean": 13.0, "over_copper's_in_the_same_functional": {"r²SCAN": 7.75, "PBEsol": 7.96, "RPBE": 7.87, "r²SCAN with spin–orbit coupling": 8.65}}, "convergence_in_r²SCAN_at_295_K": {"meshes": {"electrons": [20, 20, 20], "phonons": [5, 5, 5], "scattering": [20, 20, 20]}, "compared_with": "only a scattering mesh of half the divisions", "largest_change_of_the_resistivity_along_an_axis_percent": -0.4}, "run_times": ["r²SCAN relaxation of the crystal, with a search for lower electronic states, in the DFT code (4 atoms): 56 s on 32 vCPUs (AMD EPYC).", "PBEsol relaxation of the crystal, with a search for lower electronic states, in the DFT code (4 atoms): 50 s on 32 vCPUs (Intel Xeon).", "RPBE relaxation of the crystal, with a search for lower electronic states, in the DFT code (4 atoms): 65 s on 32 vCPUs (Intel Xeon).", "r²SCAN phonons and phonon-limited resistivity, in the DFT code, 2 runs (4 atoms): 1,797 to 2,289 s each on 32 vCPUs (AMD EPYC 9755, Intel Xeon).", "PBEsol phonons and phonon-limited resistivity, in the DFT code, 2 runs (4 atoms): 73 to 83 s each on one H100.", "RPBE phonons and phonon-limited resistivity, in the DFT code, 2 runs (4 atoms): 79 to 120 s each on one H100.", "r²SCAN with spin–orbit coupling phonons and phonon-limited resistivity, in the DFT code, 2 runs (4 atoms): 8,075 to 18,119 s each on 32 vCPUs (Intel Xeon)."]}